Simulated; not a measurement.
{"formula": "Ga2S3", "space_group": "Imm2", "property": "Seebeck coefficient against doping and temperature", "of": {"carriers": "electrons"}, "method": {"name": "Boltzmann equation at a constant relaxation time, on HSE06's bands with spin–orbit coupling, as our own script fitted them to its levels and r²SCAN's", "program": "The DFT code and BoltzTraP2 26.3.1", "known_error": "In our only tests with gaps over 1 eV in r²SCAN, on three oxides and TiCoSb, whose gaps reach 2.2 eV, it fell short of all 14 measured coefficients, typically by a third."}, "notes": ["BoltzTraP2 interpolated the bands from 196 k-points that symmetry leaves distinct, and misses further points near the edges by about 1 meV.", "Each mass is that of one parabolic band with as many electrons and the same conductivity or Seebeck coefficient.", "The values without an axis are for grains of all orientations side by side.", "While one sign of carrier conducts, the coefficient depends on how the relaxation time changes with energy, and not on its length. The second set of values has scattering in proportion to the density of states, which in doped crystals missed measurements by more, nearly always falling short, and sometimes had the wrong sign.", "Doping only moves the Fermi level in the static crystal's bands, which is crude at 10²¹ per cm³. Phonon drag and polarons are left out, and whether the crystal can be so doped or so heated isn't calculated.", "The remaining notes are on the crystal's structure and ground state.", "The gap in r²SCAN is typically 20 to 30% too narrow, by our tests."], "caution": "Some of these results are doubtful; see the notes after them.", "values": {"net_doping_per_cm3": [1e+18, 1e+19, 1e+20, 1e+21], "seebeck_coefficient_microvolt_per_K": {"300 K": [-323, -144, -41, null], "600 K": [-417, -227, -94, null], "900 K": [-489, -297, -152, null]}, "seebeck_coefficient_with_scattering_by_density_of_states_microvolt_per_K": {"300 K": [-272, -103, -14, null], "600 K": [-359, -171, -27, null], "900 K": [-411, -218, -52, null]}, "seebeck_coefficient_by_axis_microvolt_per_K": {"a": {"300 K": [-324, -146, -44, null], "600 K": [-422, -232, -104, null], "900 K": [-503, -312, -173, null]}, "b": {"300 K": [-321, -142, -37, null], "600 K": [-411, -220, -78, null], "900 K": [-472, -278, -123, null]}, "c": {"300 K": [-322, -143, -40, null], "600 K": [-415, -225, -87, null], "900 K": [-481, -288, -136, null]}}, "conductivity_over_relaxation_time_1e18_per_ohm_m_s": {"300 K": [0.11, 1.0, 8.5, null], "600 K": [0.098, 0.96, 8.2, null], "900 K": [0.089, 0.88, 7.6, null]}, "conductivity_over_relaxation_time_by_axis_1e18_per_ohm_m_s": {"a": {"300 K": [0.14, 1.3, 12, null], "600 K": [0.13, 1.3, 12, null], "900 K": [0.12, 1.2, 11, null]}, "b": {"300 K": [0.076, 0.74, 5.6, null], "600 K": [0.069, 0.67, 5.2, null], "900 K": [0.06, 0.59, 4.6, null]}, "c": {"300 K": [0.1, 0.99, 8.0, null], "600 K": [0.094, 0.92, 7.6, null], "900 K": [0.084, 0.82, 6.9, null]}}, "fermi_level_above_the_conduction_band_bottom_eV": {"300 K": [-0.03, 0.05, 0.26, null], "600 K": [-0.12, 0.01, 0.24, null], "900 K": [-0.24, -0.05, 0.2, null]}, "conductivity_mass_in_electron_masses": {"300 K": [0.27, 0.28, 0.33, null], "600 K": [0.29, 0.29, 0.35, null], "900 K": [0.32, 0.32, 0.37, null]}, "seebeck_mass_in_electron_masses": {"300 K": [0.26, 0.27, 0.3, null], "600 K": [0.28, 0.28, 0.36, null], "900 K": [0.32, 0.33, 0.45, null]}, "highest_power_factor_over_relaxation_time_1e10_W_per_m_K2_s": {"300 K": 7.1, "600 K": 23, "900 K": 43}, "doping_at_that_power_factor_per_cm3": {"300 K": 5e+20, "600 K": 6e+20, "900 K": 7e+20}, "seebeck_coefficient_at_that_power_factor_microvolt_per_K": {"300 K": -46, "600 K": -79, "900 K": -105}, "with_a_coefficient_of_at_least_100_microvolt_per_K": {"highest_power_factor_over_relaxation_time_1e10_W_per_m_K2_s": {"300 K": 2.1, "600 K": 6.7}, "doping_at_that_power_factor_per_cm3": {"300 K": 1e+19, "600 K": 8e+19}, "seebeck_coefficient_at_that_power_factor_microvolt_per_K": {"300 K": -134, "600 K": -100}}, "gap_of_these_bands_eV": 2.59}, "structure": {"cell": {"a": 3.677, "b": 11.139, "c": 5.365}, "sites": [["Ga", "4d", 0, 0.1592, 0], ["S", "2a", 0, 0, 0.2434], ["S", "4d", 0, 0.3337, 0.236]], "relaxed_in": "r²SCAN", "starting_structure": "a calculated one from the Alexandria database"}, "ground_state": {"method": "r²SCAN", "program": "dft", "energy_above_hull_meV_per_atom": 0, "magnetic_order": "none"}, "notes_on_the_results": {"notes": ["The bands are r²SCAN's, corrected by a fit to HSE06's own levels at 63 k-points. Near the edges the fit misses a point that is left out of it by about 2 meV, on average.", "The bands have a gap of 2.59 eV, against a gap of 1.95 eV in r²SCAN with spin–orbit coupling.", "Within 0.3 eV of their bottom, the conduction bands have minima at Γ (one valley).", "A null Seebeck coefficient at one doping is where the Fermi level would lie over 0.5 eV beyond the gap, which wasn't calculated.", "The highest power factor is sought among the dopings of 10¹⁷ to 10²¹ per cm³ that give the coefficient the carriers' own sign, and leave the Fermi level within 0.5 eV of the gap. At 300, 600 and 900 K it is still rising at one of those limits. At 300 and 600 K its coefficient is under 100 μV/K in size, so the carriers' own conduction of heat would leave a poor thermoelectric."]}, "run_times": {"this_property": ["r²SCAN+SOC single point with band energies, 2 runs (5 atoms, 72 k-points): 9 s (bands at 66 k-points) and 9 s (bands at 114 k-points) on 16 vCPUs (AMD EPYC).", "r²SCAN+SOC single point with band energies, 3 runs (5 atoms, 72 k-points): from 8 s (bands at 15 k-points) to 14 s (bands at 37 k-points) on 4 vCPUs, summing to 32 s.", "Gaussian-process model of a hybrid's correction to the bands, 3 runs: 1 s each on 4 vCPUs (Intel Xeon), summing to 3 s.", "HSE06+SOC single point with band energies, 2 runs (5 atoms, 48 k-points, light settings): 29 s (bands at 20 k-points) and 48 s (bands at 28 k-points) on 16 vCPUs (AMD EPYC).", "BoltzTraP2, band interpolation and Boltzmann transport (5 atoms, 12 bands, 196 irreducible k-points): 8 s on 4 vCPUs (Intel Xeon).", "BoltzTraP2, band interpolation and search for valleys (5 atoms, 12 bands, 196 irreducible k-points): 4 s on 4 vCPUs (Intel Xeon).", "Together these used 28 vCPU-minutes."]}}